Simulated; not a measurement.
{"formula": "Sm4N2S3", "space_group": "C2/m", "property": "relaxed structure and formation energy", "method": {"name": "r²SCAN", "program": "our DFT code", "known_error": "On compounds of trivalent lanthanides with 4f in the core in our tests, it missed measured volumes by 1.5% and five formation enthalpies by 0.1 eV per atom on average. Its competing phases and elements may have used any of our builds. Put on one zero, their energies agreed within 0.13 meV per atom in nine of ten, but about one magnetic run in fifty ended in another state."}, "notes": ["A learned potential took the relaxation's first steps, and DFT finished it. No distortion of lower symmetry was looked for, except any that an order of spins or orbitals brings, so the crystal may be unstable against one.", "The hull is built from a list of measured and predicted phases of these elements, in the same method. Most of those were relaxed by a learned potential and then loosely by DFT, which in a few left the potential's cell as it was.", "A label such as Sm1 counts that element's sites, in the structure's order.", "Sm is calculated as trivalent, with its 4f electrons held in the core, so their moment and levels are left out. Its PAW file is pslibrary's, regenerated with an added f projector that was set by agreement with VASP.", "The gap in r²SCAN is typically 20 to 30% too narrow, by our tests."], "values": {"formation_energy_eV_per_atom": -2.165, "energy_above_hull_meV_per_atom": 0, "band_gap_eV": 1.56, "gap_is_direct": false, "least_direct_gap_eV": 1.6, "density_g_per_cm3": 5.87, "volume_Å3_per_atom": 22.82, "magnetic_order_without_4f_moments": "none", "dimensions_of_bonding": 3, "is_polar": false, "nearest_neighbours_Å": {"Sm–N": 2.2, "Sm–S": 2.79}, "neighbours": {"Sm1": "3 N (1 at 2.29 and 2 at 2.38 Å) and 3 S (1 at 2.96 and 2 at 2.99 Å)", "Sm2": "1 N at 2.20 Å and 5 S (2 at 2.79, 2 at 2.87 and 1 at 3.12 Å) [SmNS₅ octahedron, uneven bonds, angles 83 to 105°]", "N": "4 Sm (1 at 2.20, 1 at 2.29 and 2 at 2.38 Å)", "S1": "6 Sm (4 at 2.87 and 2 at 2.96 Å)", "S2": "5 Sm (2 at 2.79, 2 at 2.99 and 1 at 3.12 Å)"}, "shortest_distances_of_other_pairs_Å": {"Sm–Sm": 3.49}, "lowest_mixture_of_other_formulas": [{"formula": "Sm3NS3", "space_group": "Pnma", "share_of_atoms": 0.778, "formation_energy_eV_per_atom": -2.25, "structure_is_from": "the Materials Project"}, {"formula": "SmN", "space_group": "Fm-3m", "share_of_atoms": 0.222, "formation_energy_eV_per_atom": -1.738, "structure_is_from": "the Materials Project"}], "energy_above_that_mixture_meV_per_atom": -28}, "measured": ["Measured at an unlisted temperature: a = 13.180 Å, b = 3.916 Å, c = 10.110 Å and β = 129.49° (Lissner and Schleid, Zeitschrift für anorganische und allgemeine Chemie 620, 2003, 1994; COD 1540305). The relaxed volume is 2.0% larger. In the measured cell, the relaxed fractional coordinates put every atom within 0.03 Å of its measured place.", "Measured: volume 22.37 Å³/atom (diffraction)."], "structure": {"cell": {"a": 13.246, "b": 3.927, "c": 10.137, "beta": 128.82}, "sites": [["Sm", "4i", 0.2439, 0, 0.3529], ["Sm", "4i", 0.4367, 0, 0.1441], ["N", "4i", 0.3543, 0, 0.6397], ["S", "2a", 0, 0, 0], ["S", "4i", 0.1698, 0, 0.781]], "relaxed_in": "r²SCAN", "before_relaxation": {"source": "a measured one from the Crystallography Open Database", "space_group": "C2/m", "cell": {"a": 13.18, "b": 3.916, "c": 10.11, "beta": 129.49}, "sites": [["Sm", "4i", 0.2463, 0, 0.3532], ["Sm", "4i", 0.436, 0, 0.1417], ["N", "4i", 0.3527, 0, 0.6401], ["S", "2a", 0, 0, 0], ["S", "4i", 0.1697, 0, 0.7807]]}}, "notes_on_the_results": {"notes": ["Through its 3 N and 3 S, Sm1 shares edges with 9 Sm, and corners with 4 Sm (Sm–N/S–Sm 132 to 180°). Through its 1 N and 5 S, Sm2 shares edges with 10 Sm, and corners with 5 Sm (Sm–N/S–Sm 132 to 180°).", "The formation energy is relative to rhombohedral Sm (with weak antiferromagnetic 5d moments in r²SCAN; another order or stacking of that metal may lie slightly lower), N₂ molecules and orthorhombic S₈.", "Learned potentials relaxed some other structures of this formula and put them higher, and DFT didn't calculate them, so one may still be lower. The nearest are in space groups C2/c and Pnnm, and are estimated to lie about 25 and 25 meV per atom higher.", "The relaxed crystal is itself among the listed phases, one from the Materials Project, and the Materials Project or the COD lists a sample in its space group.", "Formation energies here have false steps from one lanthanide to the next. The energy above the hull mostly cancels these steps. These calculations overstate the lanthanides' contraction. In our r²SCAN tests against measured cells, insulators' volumes were typically 2% too large with Pr or Nd and 1 to 2% too small with Dy to Tm, against 0.5% too large with Y, La or Lu. Sm's empty 4f level may really lie below the conduction band, and narrow the gap.", "No moments survive from a start with parallel spins.", "The band gap is indirect, from the zone-boundary point k = (1, 0, −0.5) to the zone-boundary point k = (1, 0, 0). The least direct gap lies at the zone-boundary point k = (1, 0, −0.5). Here k is in the reciprocal axes of the conventional cell."]}, "run_times": {"relaxation_and_ground_state": ["Our DFT code, r²SCAN single point, 2 runs (9 atoms): 11 s (48 k-points, spin-polarised) and 11 s (180 k-points) on 4 vCPUs (AMD EPYC).", "Our DFT code, r²SCAN relaxation (9 atoms, 48 k-points, 6 steps): 10 s on 4 vCPUs (AMD EPYC).", "Our DFT code, r²SCAN single point with band energies (9 atoms, 48 k-points, bands at 115 k-points): 9 s on 16 vCPUs (AMD EPYC).", "Our DFT code, r²SCAN single point with band energies (9 atoms, 48 k-points, bands at 39 k-points): 11 s on 4 vCPUs (AMD EPYC).", "Together these used 5.3 vCPU-minutes."]}}